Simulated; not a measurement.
{"material": "amorphous Al₇₈Si₂₂ oxynitride with 7% N", "family": "silicate glasses and oxynitrides", "design": {"base": "Al", "second": "Si", "second_percent": 22, "third": null, "third_percent": 0, "fourth": null, "fourth_percent": 0, "nitrogen": 7}, "nominal_atomic_percent": {"Al": 30.52, "N": 4.26, "O": 56.61, "Si": 8.61}, "method": "The learned potential PET-MAD-S 1.6 cooled 6 melts of about 99 atoms (starting temperature 3600 to 4300 K) at 80 to 94 K/ps, with its pressure corrected to DFT's, to 45% of their starting temperature, and then to 300 K in a few ps. r²SCAN+rVV10 then relaxed each glass's atoms and volume at 0 K. Springs kept the hot anions from pairing. So fast a quench leaves more disorder than a real glass has, and the composition may really crystallise or unmix. VASP then calculated the cells in r²SCAN+rVV10 at one k-point, without spin. A cell counts as relaxed if no force is over 0.15 eV/Å. A learned potential proposes how the ions follow a strain or a field, and directions in which it slides are pinned. That can leave one cell's modulus a fifth too high. The moduli are Voigt's averages, an upper bound. Neighbours are counted within 1.32 times the cation's usual distance to its three nearest anions, and their means are over the cations. The mean bond length averages each kind of bond's median. The formation energy is from the elements' crystals and molecules, whose runs had their own cutoff and k-meshes, with no correction. The electrons' responses are plain r²SCAN's. The spectrum is of independent electrons on a finer mesh, with the empty bands raised by HSE06's shift. Tauc's line is fitted where α is 30,000 to 200,000 per cm, and no gap is given where it ends well below the cells' lowest transitions. The index is at 633 nm, from ε∞ in a finite field, with that spectrum's dispersion.", "check_against_measurements": {"summary": "Against measurements on dense films and bulk glasses of oxides and oxynitrides, this method's mean error, and its root-mean-square error in a change, were: density 1% low and 5% (45 cases); Young's modulus 18% low and 21% (29 cases); index 1% high and 3% (34 cases); dielectric constant κ 3% low and 37% (76 cases); Tauc gap 13% low and 23% (31 cases, and 1 with no value). Over amorphous materials of all sorts, they were 1% high and 2% for 50 bond lengths, and 1% high and 13% for 53 coordination numbers. No formation energy or thermal conductivity was compared.", "properties": {"density": {"bar": "met", "least_change_taken_as_resolved": "12%"}, "Young's modulus": {"bar": "missed, with an error in a change of 21% (23% among films), against a bar of 11% and 64% for predicting no change", "least_change_taken_as_resolved": "26%"}, "refractive index": {"bar": "missed, with an error in a change of 4.1% among films, against a bar of 3.5% and 19% for predicting no change", "least_change_taken_as_resolved": "7%"}, "dielectric constant κ": {"bar": "missed, with an error in a change of 37% (45% among films), against a bar of 15% and 90% for predicting no change", "least_change_taken_as_resolved": "45%"}, "Tauc gap": {"bar": "missed, with an error in a change of 23%, against a bar of 9% and 39% for predicting no change", "least_change_taken_as_resolved": "26%"}, "mean bond length": {"bar": "missed, with an error in a change of 2.7% among films, against a bar of 2% and 22% for predicting no change", "least_change_taken_as_resolved": "4%"}, "mean coordination number": {"bar": "missed, with an error in a change of 13% (15% among films), against a bar of 10% and 69% for predicting no change", "least_change_taken_as_resolved": "17%"}}}, "density_g_per_cm3": {"mean": 2.989, "standard_error": 0.041, "cells": 6}, "youngs_modulus_gpa": {"mean": 138.006, "standard_error": 6.486, "cells": 6}, "refractive_index": {"mean": 1.664, "standard_error": 0.01, "cells": 4}, "static_dielectric_constant": {"mean": 7.858, "standard_error": 0.534, "cells": 4}, "tauc_gap_ev": {"mean": 5.64, "standard_error": 0.038, "cells": 4}, "mean_coordination": {"mean": 4.397, "standard_error": 0.051, "cells": 6}, "mean_bond_length_angstrom": {"mean": 1.777, "standard_error": 0.005, "cells": 6}, "formation_energy_ev_per_atom": {"mean": -2.991, "standard_error": 0.006, "cells": 6}, "reuss_lower_bound_on_youngs_modulus_gpa": 123.052, "neighbours": {"Al": {"N": {"number": 0.359, "median_distance_angstrom": 1.89}, "O": {"number": 4.138, "median_distance_angstrom": 1.804}}, "N": {"Al": {"number": 2.6, "median_distance_angstrom": 1.89}, "Si": {"number": 1.0, "median_distance_angstrom": 1.699}}, "O": {"Al": {"number": 2.229, "median_distance_angstrom": 1.804}, "Si": {"number": 0.539, "median_distance_angstrom": 1.633}}, "Si": {"N": {"number": 0.49, "median_distance_angstrom": 1.699}, "O": {"number": 3.549, "median_distance_angstrom": 1.633}}}, "spectrum": {"note": "Near and below the gap it includes the defect states that so fast a quench leaves.", "photon_energy_ev": [4.6, 5.1, 5.6, 6.1, 6.6, 7.1, 7.6, 8.1, 8.6], "epsilon_2": [0.0, 0.004, 0.027, 0.075, 0.179, 0.357, 0.54, 0.797, 1.059]}, "notes_on_the_results": {"remarks": ["HSE06's highest filled and lowest empty levels at Γ, which may be a defect's, lie 5.17, 4.87, 4.92, 5.38 eV apart in the cells. It puts the six levels on each side of the gap 1.07 eV further apart, on average, than r²SCAN does.", "Tauc's line is fitted to the cells' mean r²SCAN spectrum of independent electrons, raised by that much, where α is 30,000 to 200,000 cm⁻¹. α first reaches 10,000 cm⁻¹ at 6.05 eV and 100,000 cm⁻¹ at 7.45 eV.", "The cells' own indices are 1.646, 1.688, 1.649, 1.673, and those cells' mean density is 2.968 g/cm³."]}, "run_times": ["melt and quench on the learned potential PET-MAD-S 1.6 (with VASP's single points, to correct its pressure), 6 runs (97 to 102 atoms): 3,824 to 9,994 s each on 4 vCPUs (AMD EPYC, Intel Xeon).", "r²SCAN+rVV10 relaxation in VASP, 6 runs (97 to 102 atoms): 157 to 590 s each on 16 vCPUs (AMD EPYC, Intel Xeon).", "r²SCAN response to a field in VASP, 4 runs (97 to 102 atoms): 595 to 889 s each on 16 vCPUs (AMD EPYC, Intel Xeon).", "r²SCAN+rVV10 force constants in VASP, 4 runs (97 to 102 atoms): 311 to 530 s each on 16 vCPUs (AMD EPYC, Intel Xeon).", "r²SCAN+rVV10 elastic constants in VASP, 6 runs (97 to 102 atoms): 584 to 1,035 s each on 16 vCPUs (AMD EPYC).", "HSE06 levels in VASP, 4 runs (97 to 102 atoms): 117 to 137 s each on 16 vCPUs (AMD EPYC, Intel Xeon).", "r²SCAN optical spectrum in VASP, 4 runs (97 to 102 atoms): 285 to 444 s each on 16 vCPUs (AMD EPYC, Intel Xeon)."]}